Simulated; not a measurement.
{"formula": "Ta2NiRh2", "space_group": "Cmc2_1", "property": "plasma frequency and Fermi velocity", "method": {"name": "r²SCAN", "program": "The DFT code and BoltzTraP2 26.3.1", "known_error": "In our tests on 28 metals, its plasma frequencies missed the measured ones by 13% in the median and were mostly too high, most of all in the magnets Fe and FeSn, at 1.7 and 2.6 times the measured."}, "notes": ["BoltzTraP2 interpolated the bands from 602 irreducible k-points. The sums over the Fermi surface are at 300 K, without spin–orbit coupling. The plasma frequency is Drude's, unscreened. All electrons are taken to have one mean free path λ, which isn't calculated. Correlations that make electrons heavier are left out."], "values": {"plasma_frequency_eV": 3.16, "rms_fermi_velocity_1e5_m_per_s": 3.69, "resistivity_times_mean_free_path_1e-16_ohm_m2": 19.3, "lowest_plasma_frequency_eV": 2.83, "highest_plasma_frequency_eV": 3.31, "resistivity_times_mean_free_path_along_best_axis_1e-16_ohm_m2": 17.4, "resistivity_times_mean_free_path_along_worst_axis_1e-16_ohm_m2": 24.4}, "structure": {"cell": {"a": 4.598, "b": 14.129, "c": 4.615}, "sites": [["Ta", "4a", 0, 0.1375, 0], ["Ta", "4a", 0, 0.3619, 0.0103], ["Ni", "4a", 0, 0.0456, 0.4845], ["Rh", "4a", 0, 0.2369, 0.5062], ["Rh", "4a", 0, 0.4439, 0.5162]], "relaxed_in": "r²SCAN", "starting_structure": "a calculated one from the Alexandria database"}, "ground_state": {"method": "r²SCAN", "program": "dft", "energy_above_hull_meV_per_atom": 66, "magnetic_order": "none"}, "notes_on_the_results": {"notes": ["The plasma frequency is 3.31 eV along c, 3.31 along a and 2.83 along b, with a root mean square of 3.16. On their own k-mesh, these sums have 0.42 states per eV and atom at the Fermi level.", "The resistivity times λ is 17.4 × 10⁻¹⁶ Ω m² along a, 17.6 along c and 24.4 along b, with a harmonic mean of 19.3."]}, "run_times": {"this_property": ["r²SCAN single point with band energies, 5 runs (10 atoms, 288 k-points): from 18 s (bands at 99 k-points) to 36 s (bands at 602 k-points) on 16 vCPUs, summing to 2.2 min.", "BoltzTraP2, band interpolation and Boltzmann transport, 3 runs (10 atoms, 8 bands): from 4 s (99 irreducible k-points) to 4 s (602 irreducible k-points) on 4 vCPUs (Intel Xeon), summing to 12 s.", "Together these used 36 vCPU-minutes."]}}